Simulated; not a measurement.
{"formula": "C6H6CuN2O4", "space_group": "C2/c", "property": "phonon spectrum", "method": {"name": "harmonic phonons by finite displacements in r²SCAN+rVV10", "program": "The DFT code for the forces and phonopy 4.13 for the interpolation, with our own scripts for the force constants and sums", "known_error": "In our tests of r²SCAN on magnetic insulators, mostly with a U, the highest optical frequency at Γ, without any longitudinal shift, was typically 1% from the measured one and at worst 35% (17 crystals), and the entropy, which lacks the spins' part, up to 22% too low (4)."}, "notes": ["The force constants are from frozen waves at 6 distinct wavevectors, on a superlattice that is at least 13 Å across.", "The LO–TO splitting is from Born charges and ε∞ found by perturbation theory with PBEsol+U, on the crystal as relaxed in PBEsol+U, with a U of 7 eV on Cu, so the longitudinal modes and the highest frequency are less sure than the rest.", "The sums over the modes are given whether or not the crystal survives to each temperature, and leave out anharmonicity, thermal expansion and the spins' part.", "An instability between the calculated wavevectors could be missed, as could a weak one to a uniform strain.", "The Debye temperature is that of a Debye spectrum with the same mean frequency, and can lie far from the usual one, which rests on the sound waves.", "The dispersion's lines are in the reciprocal axes of the conventional cell, and run from Γ up to the wave that doubles the primitive cell. A point with * is interpolated, which is least sure for the lowest branches, and can make a real mode imaginary. At ζ = 0 the longitudinal modes have their shift for that direction. Only the lowest and the highest modes are listed, and … stands for the rest.", "Wavevectors q are in the reciprocal axes of the conventional cell.", "The remaining notes are on the crystal's structure and ground state.", "Another structure of this formula may hold other molecules, as an isomer does, and then isn't a form of the same compound.", "r²SCAN binds monovalent Cu in oxides too weakly against divalent Cu and the metal, by about 0.1 eV for each Cu atom in our test against measurement. So it makes Cu₂O unstable against CuO and Cu, though the real one is stable.", "Without a U, the gap in r²SCAN+rVV10 of a compound with moments on an open d shell can be several times too narrow.", "r²SCAN+rVV10 can choose the wrong magnetic order, or give one to a crystal that really has none."], "caution": "The crystal's structure or ground state is in some doubt; see the notes after the results.", "values": {"has_imaginary_modes": false, "highest_frequency_cm-1": 3227, "optical_frequencies_at_gamma_cm-1": [55, 77, 86, 94, 99, 102, 112, 112, 133, 135, 137, 140, 149, 154, 165, 166, 166, 174, 182, 186, 195, 196, 198, 208, 217, 229, 236, 239, 241, 245, 256, 260, 264, 264, 286, 301, 302, 332, 342, 383, 386, 494, 500, 673, 673, 711, 711, 769, 770, 778, 779, 780, 783, 829, 832, 920, 921, 1003, 1004, 1006, 1008, 1059, 1060, 1065, 1065, 1065, 1069, 1080, 1080, 1115, 1120, 1136, 1136, 1234, 1236, 1265, 1268, 1340, 1341, 1342, 1350, 1354, 1354, 1378, 1378, 1388, 1389, 1431, 1434, 1510, 1510, 1563, 1564, 1586, 1593, 1594, 1629, 1629, 1640, 2994, 2996, 2996, 2999, 3212, 3212, 3213, 3213, 3223, 3223, 3226, 3226], "frequencies_at_zone_boundary_cm-1": {"q = (1/2, 1/2, 1/2)": [32, 58, 67, 70, 80, 92, 96, 101, 109, 114, 126, 127, 136, 142, 153, 157, 158, 160, 161, 163, 180, 185, 192, 195, 197, 206, 206, 207, 217, 234, 237, 239, 244, 255, 260, 260, 276, 287, 291, 302, 339, 340, 386, 387, 487, 497, 673, 682, 707, 710, 767, 770, 774, 776, 785, 786, 828, 832, 920, 920, 1002, 1004, 1008, 1008, 1059, 1060, 1066, 1066, 1066, 1066, 1080, 1081, 1113, 1114, 1136, 1141, 1238, 1239, 1265, 1266, 1338, 1344, 1345, 1353, 1353, 1356, 1383, 1384, 1385, 1388, 1430, 1434, 1509, 1510, 1563, 1564, 1592, 1596, 1605, 1620, 1630, 1637, 2996, 2996, 2996, 2997, 3212, 3212, 3214, 3214, 3223, 3223, 3225, 3227], "q = (0, 0, 1/2)": [33, 33, 50, 50, 73, 73, 104, 104, 117, 117, 125, 125, 132, 132, 142, 142, 161, 161, 164, 164, 181, 181, 188, 188, 202, 202, 210, 210, 229, 229, 239, 239, 257, 257, 259, 259, 271, 271, 302, 302, 345, 345, 385, 385, 500, 500, 673, 673, 711, 711, 770, 770, 777, 777, 785, 785, 833, 833, 920, 920, 1003, 1003, 1007, 1007, 1060, 1060, 1065, 1065, 1067, 1067, 1080, 1080, 1118, 1118, 1136, 1136, 1235, 1235, 1266, 1266, 1340, 1340, 1348, 1348, 1354, 1354, 1384, 1384, 1386, 1386, 1434, 1434, 1510, 1510, 1564, 1564, 1590, 1590, 1629, 1629, 1642, 1642, 2995, 2995, 2998, 2998, 3212, 3212, 3213, 3213, 3223, 3223, 3226, 3226], "q = (1, 0, 0)": [40, 56, 72, 76, 85, 87, 88, 101, 104, 105, 127, 136, 143, 144, 160, 161, 164, 165, 165, 172, 172, 180, 182, 198, 198, 200, 201, 214, 215, 233, 235, 242, 246, 251, 259, 269, 273, 279, 289, 305, 338, 344, 386, 390, 487, 488, 682, 682, 708, 711, 768, 771, 774, 776, 784, 784, 829, 832, 916, 917, 1002, 1003, 1007, 1011, 1058, 1061, 1064, 1067, 1068, 1068, 1079, 1079, 1112, 1112, 1141, 1145, 1234, 1235, 1264, 1266, 1335, 1337, 1350, 1352, 1353, 1354, 1377, 1378, 1388, 1390, 1433, 1435, 1509, 1509, 1563, 1565, 1588, 1599, 1602, 1618, 1629, 1630, 2995, 2996, 2996, 2998, 3212, 3212, 3213, 3213, 3223, 3223, 3227, 3227], "q = (1/2, 1/2, 0)": [42, 56, 60, 66, 68, 91, 92, 99, 109, 112, 117, 126, 132, 146, 147, 150, 155, 161, 163, 172, 178, 181, 188, 199, 199, 202, 210, 212, 224, 232, 240, 241, 251, 255, 260, 261, 274, 288, 292, 302, 340, 342, 385, 387, 486, 496, 673, 682, 707, 711, 768, 769, 775, 780, 783, 785, 827, 832, 918, 921, 1001, 1005, 1008, 1008, 1058, 1061, 1065, 1065, 1067, 1067, 1080, 1081, 1113, 1115, 1136, 1141, 1236, 1242, 1264, 1268, 1338, 1346, 1346, 1352, 1354, 1358, 1377, 1380, 1388, 1391, 1429, 1434, 1509, 1510, 1563, 1565, 1589, 1593, 1611, 1616, 1630, 1637, 2995, 2995, 2997, 2998, 3212, 3212, 3214, 3214, 3223, 3223, 3225, 3227], "q = (1, 0, 1/2)": [64, 64, 75, 75, 86, 86, 95, 95, 117, 117, 126, 126, 149, 149, 152, 152, 159, 159, 173, 173, 186, 186, 189, 189, 200, 200, 204, 204, 218, 218, 235, 235, 250, 250, 261, 261, 284, 284, 290, 290, 341, 341, 389, 389, 487, 487, 682, 682, 710, 710, 769, 769, 775, 775, 784, 784, 831, 831, 916, 916, 1003, 1003, 1009, 1009, 1060, 1060, 1065, 1065, 1068, 1068, 1079, 1079, 1112, 1112, 1142, 1142, 1235, 1235, 1265, 1265, 1336, 1336, 1351, 1351, 1354, 1354, 1383, 1383, 1385, 1385, 1433, 1433, 1509, 1509, 1564, 1564, 1593, 1593, 1612, 1612, 1630, 1630, 2995, 2995, 2997, 2997, 3212, 3212, 3213, 3213, 3223, 3223, 3227, 3227]}, "dispersion_cm-1": {"(ζ, 0, 0)": {"ζ = 0": [0, 0, 0, 55, 77, 86, 94, 99, 102, 112, 117, 133, 135, 137, 141, 149, 154, "…", 3213, 3213, 3223, 3224, 3226, 3226], "ζ = 1/2*": [24, 46, 68, 74, 84, 88, 98, 100, 108, 110, 110, 122, 126, 140, 144, "…", 3213, 3223, 3223, 3226, 3227], "ζ = 1": [39, 56, 72, 76, 85, 87, 88, 101, 104, 105, 127, 136, 143, 144, 160, "…", 3213, 3213, 3223, 3223, 3227, 3227]}, "(0, ζ, 0)": {"ζ = 0": [0, 0, 0, 56, 77, 86, 96, 99, 102, 112, 112, 133, 135, 139, 140, 150, 155, "…", 3213, 3213, 3214, 3223, 3223, 3226, 3226], "ζ = 1/2*": [52, 58, 63, 75, 91, 92, 93, 104, 104, 106, 113, 118, 128, 128, 143, "…", 3214, 3223, 3223, 3226, 3226], "ζ = 1": [39, 56, 72, 76, 85, 87, 88, 101, 104, 105, 127, 136, 143, 144, 160, "…", 3213, 3213, 3223, 3223, 3227, 3227]}, "(0, 0, ζ)": {"ζ = 0": [0, 0, 0, 55, 78, 86, 94, 99, 102, 112, 114, 133, 135, 137, 142, 149, 154, "…", 3213, 3213, 3223, 3224, 3226, 3226], "ζ = 1/4*": [17, 26, 44, 49, 68, 87, 96, 101, 110, 113, 119, 131, 132, 137, 141, "…", 3213, 3213, 3223, 3223, 3226, 3226], "ζ = 1/2": [33, 33, 50, 50, 73, 73, 104, 104, 117, 117, 125, 125, 132, 132, 142, 142, 161, 161, 164, 164, 181, 181, 188, 188, 202, 202, 210, 210, 229, 229, "…", 2998, 2998, 3212, 3212, 3213, 3213, 3223, 3223, 3226, 3226]}}, "density_of_states": {"bin_width_cm-1": 200, "percent_of_modes": [22, 17, 2, 9, 4, 14, 12, 7, 3, 0, 0, 0, 0, 0, 4, 0, 7]}, "mean_frequency_cm-1": 987, "mean_frequency_by_element_cm-1": {"Cu": 197, "C": 872, "O": 463, "N": 746, "H": 1662}, "debye_temperature_of_the_mean_frequency_K": 1893, "widest_gap_cm-1": 1347, "branch_groups": [{"branches": 40, "range_cm-1": [0, 306], "kinetic_energy_percent": {"O": 40, "C": 29, "Cu": 13}}, {"branches": 2, "range_cm-1": [332, 350], "kinetic_energy_percent": {"O": 45, "Cu": 44}}, {"branches": 2, "range_cm-1": [383, 390], "kinetic_energy_percent": {"C": 65, "H": 35}}, {"branches": 2, "range_cm-1": [486, 500], "kinetic_energy_percent": {"N": 69, "C": 21}}, {"branches": 2, "range_cm-1": [673, 682], "kinetic_energy_percent": {"N": 57, "C": 36}}, {"branches": 2, "range_cm-1": [707, 711], "kinetic_energy_percent": {"C": 86}}, {"branches": 6, "range_cm-1": [767, 786], "kinetic_energy_percent": {"O": 49, "C": 30, "N": 13}}, {"branches": 2, "range_cm-1": [827, 835], "kinetic_energy_percent": {"H": 84, "C": 13}}, {"branches": 2, "range_cm-1": [916, 921], "kinetic_energy_percent": {"H": 78, "C": 21}}, {"branches": 4, "range_cm-1": [1001, 1011], "kinetic_energy_percent": {"H": 70, "C": 29}}, {"branches": 6, "range_cm-1": [1058, 1069], "kinetic_energy_percent": {"C": 45, "H": 40, "N": 10}}, {"branches": 2, "range_cm-1": [1079, 1081], "kinetic_energy_percent": {"N": 52, "C": 37, "H": 11}}, {"branches": 2, "range_cm-1": [1112, 1122], "kinetic_energy_percent": {"H": 58, "C": 33}}, {"branches": 2, "range_cm-1": [1136, 1145], "kinetic_energy_percent": {"H": 49, "C": 47}}, {"branches": 2, "range_cm-1": [1234, 1242], "kinetic_energy_percent": {"H": 82, "C": 17}}, {"branches": 2, "range_cm-1": [1264, 1269], "kinetic_energy_percent": {"C": 57, "N": 42}}, {"branches": 6, "range_cm-1": [1335, 1358], "kinetic_energy_percent": {"H": 37, "O": 32, "C": 26}}, {"branches": 4, "range_cm-1": [1377, 1393], "kinetic_energy_percent": {"H": 75, "O": 17}}, {"branches": 2, "range_cm-1": [1429, 1439], "kinetic_energy_percent": {"H": 46, "C": 40, "N": 14}}, {"branches": 2, "range_cm-1": [1509, 1511], "kinetic_energy_percent": {"C": 45, "H": 44, "N": 11}}, {"branches": 2, "range_cm-1": [1563, 1565], "kinetic_energy_percent": {"C": 51, "N": 43}}, {"branches": 6, "range_cm-1": [1586, 1647], "kinetic_energy_percent": {"C": 70, "O": 18}}, {"branches": 4, "range_cm-1": [2994, 2999], "kinetic_energy_percent": {"H": 92}}, {"branches": 4, "range_cm-1": [3212, 3214], "kinetic_energy_percent": {"H": 92}}, {"branches": 4, "range_cm-1": [3223, 3227], "kinetic_energy_percent": {"H": 91}}], "zero_point_energy_meV_per_atom": 183.5, "vibrational_free_energy_meV_per_atom": {"50 K": 183, "100 K": 182, "200 K": 175, "298 K": 164, "600 K": 109, "1000 K": -4}, "vibrational_entropy_J_per_K_mol_atoms": {"50 K": 1.1, "100 K": 3.8, "200 K": 8.7, "298 K": 12.7, "600 K": 22.3, "1000 K": 31.7}, "isochoric_heat_capacity_J_per_K_mol_atoms": {"50 K": 2.3, "100 K": 5.5, "200 K": 8.8, "298 K": 11.1, "600 K": 16.6, "1000 K": 20.2}, "isochoric_specific_heat_at_298_K_J_per_g_K": 0.899, "mean_on_site_force_constant_N_per_m": {"Cu": 196, "C": 850, "O": 409, "N": 660, "H": 228}, "rms_displacement_along_one_axis_at_298_K_Å": {"Cu": 0.112, "C": 0.134, "O": 0.145, "N": 0.125, "H": 0.216}, "rms_displacement_along_one_axis_at_0_K_Å": {"Cu": 0.046, "C": 0.067, "O": 0.073, "N": 0.062, "H": 0.145}, "rms_displacement_by_axis_at_298_K_Å": {"Cu": {"a": 0.107, "b": 0.108, "c": 0.119}, "C": {"a": 0.122, "b": 0.117, "c": 0.158}, "O": {"a": 0.162, "b": 0.142, "c": 0.126}, "N": {"a": 0.106, "b": 0.111, "c": 0.153}, "H": {"a": 0.221, "b": 0.179, "c": 0.242}}}, "structure": {"cell": {"a": 11.298, "b": 7.539, "c": 8.48, "beta": 94.38}, "sites": [["Cu", "4c", 0.25, 0.25, 0], ["C", "8f", 0.0012, 0.1749, 0.4744], ["C", "8f", 0.1038, 0.0744, 0.4708], ["C", "8f", 0.1631, 0.4703, 0.2478], ["O", "8f", 0.1427, 0.4875, 0.885], ["O", "8f", 0.2201, 0.3311, 0.2141], ["N", "8f", 0.102, 0.1002, 0.9965], ["H", "8f", 0.0031, 0.3166, 0.4551], ["H", "8f", 0.1308, 0.4441, 0.6484], ["H", "8f", 0.1873, 0.1351, 0.4471]], "relaxed_in": "r²SCAN+rVV10", "starting_structure": "a measured one from the Crystallography Open Database"}, "ground_state": {"method": "r²SCAN+rVV10", "program": "dft", "energy_above_hull_meV_per_atom": 255, "magnetic_order": "antiferromagnetic"}, "notes_on_the_results": {"notes": ["The optical frequencies at Γ are without the shift of the longitudinal modes, which takes none above the highest.", "The zone's boundary is listed only where a wave doubles the cell. The softest mode there has 33% of its kinetic energy on Cu, 27% on O, 25% on C and 13% on N.", "The forces are those of its calculated antiferromagnetic order at 0 K.", "The remaining notes are on the crystal's structure and ground state.", "Its volume ends 5% smaller than in the measured structure from which it began.", "Another structure of this formula, a measured one (COD 4308564) in space group C2/c too but with its atoms arranged differently, lies 10 meV per atom below the crystal."]}, "run_times": {"this_property": ["r²SCAN+rVV10 single point, 268 runs (spin-polarised): from 17 s (76 atoms, 32 k-points) to 3.6 min (152 atoms, 16 k-points) on 16 vCPUs, summing to 7.4 h.", "PBEsol+U single point, 3 runs (76 atoms, spin-polarised): from 13 s (18 k-points) to 50 s (60 k-points) on 16 vCPUs (Intel Xeon), summing to 81 s.", "PBEsol+U search for the lowest filling of the orbitals (76 atoms, 6 k-points, spin-polarised, light settings): 90 s on 4 vCPUs (Intel Xeon).", "PBEsol+U relaxation, 2 runs (76 atoms, 18 k-points, spin-polarised): 29 s (2 steps) and 66 s (14 steps) on 16 vCPUs (Intel Xeon).", "PBEsol+U single point with band energies, 2 runs (76 atoms, 60 k-points, spin-polarised): 52 s (bands at 5 k-points) and 76 s (bands at 58 k-points) on 16 vCPUs (Intel Xeon).", "PBEsol+U DFPT permittivity and Born charges with their ground state (76 atoms, 24 k-points, further k-points of its own for the field's response, spin-polarised): 69 s on 16 vCPUs (AMD EPYC).", "phonopy, phonon spectrum and thermal properties from given force constants (38 atoms): 45 s on 4 vCPUs (Intel Xeon).", "phonopy, phonon density of states from given force constants (38 atoms): 13 s on 4 vCPUs (Intel Xeon).", "phonopy, phonon dispersion from given force constants (38 atoms): 2 s on 4 vCPUs (Intel Xeon).", "Together these used 120 vCPU-hours."]}}